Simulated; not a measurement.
{"formula": "K3TeO3F3", "space_group": "R3", "property": "elastic stiffness", "method": {"name": "r²SCAN, from the stresses under strains of about 1% with the atoms relaxed, at 0 K", "program": "dft", "known_error": "In our tests of r²SCAN on semiconductors and insulators without moments, the bulk modulus was typically 6% from the measured one (167 crystals), and the shear modulus 4%, mostly too high (57)."}, "notes": ["The constants are the independent ones, in Voigt's notation, with x along a and y in the plane of a and b.", "The first three moduli are a polycrystal's, as Hill's means of Reuss's and Voigt's bounds, and they give the sound speeds and the Debye temperature. The hydrostatic bulk modulus is a single crystal's, in the limit of zero pressure. The minimum conductivity is Cahill's estimate of what vibrations alone would carry in the same solid fully disordered, at high temperature, and isn't the crystal's.", "An elastically stable crystal can still have unstable vibrations.", "The values leave out spin–orbit coupling.", "The remaining notes are on the crystal's structure and ground state.", "The gap in r²SCAN is typically 20 to 30% too narrow, by our tests."], "structure": {"cell": {"a": 6.275, "c": 15.054}, "sites": [["K", "3a", 0, 0, 0], ["K", "3a", 0, 0, 0.2341], ["K", "3a", 0, 0, 0.4956], ["Te", "3a", 0, 0, 0.7473], ["O", "9b", 0.0407, 0.4463, 0.4658], ["F", "9b", 0.1373, 0.7273, 0.3207]], "relaxed_in": "r²SCAN", "starting_structure": "a calculated one from the Open Quantum Materials Database"}, "values": {"bulk_modulus_GPa": 37.0, "shear_modulus_GPa": 17.0, "young_modulus_GPa": 44.3, "poisson_ratio": 0.3, "elastically_stable": true, "elastic_constants_GPa": {"C11": 68.4, "C12": 33.5, "C13": 26.1, "C33": 40.6, "C44": 20.5, "C14": -3.5, "C15": -2.6}, "density_g_per_cm3": 3.4, "hydrostatic_bulk_modulus_GPa": 35.3, "bulk_modulus_bounds_GPa": [35.3, 38.8], "shear_modulus_bounds_GPa": [16.3, 17.8], "universal_anisotropy_index": 0.58, "bulk_over_shear_modulus": 2.17, "young_moduli_along_x_y_z_GPa": [44.5, 44.5, 27.2], "linear_compressibilities_along_x_y_z_per_TPa": [5.23, 5.23, 17.9], "longitudinal_sound_speed_km_per_s": 4.19, "transverse_sound_speed_km_per_s": 2.24, "mean_sound_speed_km_per_s": 2.5, "debye_temperature_K": 289, "minimum_lattice_thermal_conductivity_W_per_m_K": 0.73}, "ground_state": {"method": "r²SCAN", "program": "dft", "energy_above_hull_meV_per_atom": 0, "magnetic_order": "none"}, "run_times": {"this_property": ["r²SCAN relaxation in a fixed cell for the elastic constants, 5 runs (10 atoms, 5×5×5 k-mesh): from 11 s (1 step) to 39 s (6 steps) on 16 vCPUs (Intel Xeon), summing to 2.4 min."]}}